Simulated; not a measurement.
{"formula": "Hf3Ge", "space_group": "I-4", "property": "Bader charges", "method": {"name": "r²SCAN, with Bader's analysis of the density", "program": "our DFT code", "known_error": "In our tests on over 100 crystals, our DFT code's and VASP's mean charges of an element differed by 0.01 e in the median, and by about 0.3 e at most, in perchlorates, where our DFT code's match a calculation with all the electrons."}, "notes": ["Sites are numbered by element in the order of the structure's list, and are given only where an element's atoms differ by 0.05 e or more.", "A Bader charge is not an oxidation state: in a salt it's usually smaller, and in an alloy it also counts how the atoms share the space.", "Our own script averages the atoms' charges, and gives any maximum of the density on a bond between two like atoms of a non-metal or metalloid to those atoms.", "Electrons between the atoms, as in an electride, count as an atom's unless the density has a maximum there.", "The values leave out spin–orbit coupling."], "structure": {"cell": {"a": 10.942, "c": 5.434}, "sites": [["Hf", "8g", 0.0289, 0.1409, 0.23], ["Hf", "8g", 0.0843, 0.6075, 0.0291], ["Hf", "8g", 0.1816, 0.7148, 0.5028], ["Ge", "8g", 0.0393, 0.2052, 0.7225]], "relaxed_in": "r²SCAN", "starting_structure": "a calculated one from the Alexandria database"}, "values": {"mean_charges_e": {"Hf": 0.68, "Ge": -2.05}, "charges_of_unlike_sites_e": {"Hf1": 0.96, "Hf2": 0.53, "Hf3": 0.56}, "mean_basin_volumes_Å3": {"Hf": 19.0, "Ge": 24.4}}, "ground_state": {"method": "r²SCAN", "program": "our DFT code", "energy_above_hull_meV_per_atom": 23, "magnetic_order": "none"}, "run_times": {"this_property": ["Our DFT code, r²SCAN single point with Bader charges (16 atoms, 320 k-points): 50 s on 16 vCPUs (AMD EPYC)."]}}